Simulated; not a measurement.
{"material": "amorphous Nb₀.₇Hf₀.₃O₂.₃₅ on GaN", "family": "amorphous insulators on GaN and silicon carbide", "design": {"channel": "GaN", "host": "Nb", "guest": "Hf", "share": 0.3, "nitrogen": 0}, "what": "one cell of amorphous Nb₀.₇Hf₀.₃O₂.₃₅", "formula": "Hf9Nb20O68", "method": "Quenched from the melt with the learned potential PET-MAD, which also gave the vibrations, and relaxed with its cell in r²SCAN (our DFT code). The gap with vibrations is from one snapshot, so its difference from the gap at rest is noisy. A gap is at Γ. It passes over one filled level for every 20 anions, and up to as many empty ones that are spread over fewer than ten atoms. Our DFT code is version 0.2.0, and VASP is version 6.6.1, in our patched build r10. PET-MAD gives forces in two ways, as the gradient of its energy and by a quicker direct prediction, which needn't agree with it. This cell was quenched with the gradient, and the glasses in the method's own check against measurements with the direct forces. The optical permittivity is from r²SCAN in VASP.", "check_against_measurements": {"summary": "Barriers for holes were compared with 18 photoemission values from three groups, mostly of simple oxides on GaN. A change of insulator within one group's values was 0.63 eV off, against 1.03 eV for predicting no change, but among the metal oxides alone it was hardly better than predicting no change. Barriers for electrons failed the same check (1.6 eV off, no better than no change), and oxynitrides, the interface's own dipole and the other properties are unchecked.", "properties": {"barrier for holes": {"bar": "missed, with an error in a change of 0.63 eV, where 0.5 was allowed and predicting no change gives 1.03", "least_change_taken_as_resolved": "0.65 eV"}}, "failed": {"barrier for electrons": "an error in a change of 1.63 eV, against a bar of 0.50 and 1.60 for predicting no change"}}, "known_limit": "Against 12 measured cases on GaN and SiC, ten of this method's conduction edges were within about 0.8 eV, as often high as low. MgO's was about 3 eV too low, and that of an oxide of Al and Ti 1.5 eV too high. So a change in the barrier for electrons between insulators was no better than predicting none.", "caveats": ["By our own rule, a cell is partly crystallised if its cations' strongest Bragg peak is over half a perfect crystal's. Glassy ones have 0.15 to 0.4 of it, and some lie between.", "The hybrid's gaps of these glasses can miss those of real films by about 2 eV either way. Silica's is 9.9 eV against a measured 8.9 (Afanas'ev and Stesmans, 2000), and MgO's barriers on GaN are 2.3 eV for holes and 0.1 for electrons, against a measured 1.2 and 2.8 (Supardan and colleagues, 2019)."], "quench_ps": 13.8, "partly_crystallised": false, "density_g_cm3": 5.516, "optical_permittivity_zz": 4.546, "gap_ev": {"r2scan": 3.598, "hse06": 4.659, "dielectric_dependent_pbe0": 5.151, "dielectric_dependent_pbe0_with_vibrations": 4.652}, "cations": {"Hf": {"anions_around": 6.444, "median_bond_angstrom": 2.097}, "Nb": {"anions_around": 5.45, "median_bond_angstrom": 1.943}}, "largest_force_left_ev_angstrom": 0.313, "structure_from_learned_potential": {"lattice_angstrom": [[11.282, 0.0, 0.0], [0.0, 11.282, 0.0], [0.0, 0.0, 11.282]], "sites_fractional": [["Nb", 0.5478, 0.3251, 0.7442], ["O", 0.5938, 0.7767, 0.2808], ["Nb", 0.9369, 0.0108, 0.4723], ["O", 0.4858, 0.2201, 0.1737], ["O", 0.1782, 0.9905, 0.0579], ["O", 0.3037, 0.4838, 0.4552], ["Nb", 0.8154, 0.0286, 0.1093], ["Hf", 0.9657, 0.2786, 0.287], ["Nb", 0.2364, 0.8769, 0.519], ["Nb", 0.4888, 0.177, 0.3365], ["Nb", 0.2111, 0.9527, 0.216], ["Nb", 0.3832, 0.2589, 0.0354], ["Nb", 0.5353, 0.8997, 0.1967], ["O", 0.7871, 0.4588, 0.5171], ["O", 0.1766, 0.7383, 0.6095], ["O", 0.2493, 0.6122, 0.7832], ["O", 0.8783, 0.8149, 0.6249], ["O", 0.6725, 0.0155, 0.1853], ["Hf", 0.1985, 0.1925, 0.4461], ["O", 0.8001, 0.5168, 0.9602], ["O", 0.8212, 0.9158, 0.4136], ["O", 0.0322, 0.1344, 0.398], ["O", 0.1327, 0.332, 0.334], ["O", 0.5159, 0.1668, 0.7507], ["O", 0.6154, 0.8946, 0.5661], ["O", 0.0232, 0.5537, 0.5357], ["Nb", 0.5141, 0.0018, 0.6524], ["O", 0.6545, 0.4522, 0.7906], ["O", 0.8667, 0.0728, 0.6032], ["Nb", 0.1189, 0.2457, 0.7748], ["O", 0.2767, 0.3263, 0.1444], ["O", 0.1849, 0.1028, 0.8178], ["O", 0.2566, 0.842, 0.3651], ["O", 0.4345, 0.939, 0.8073], ["O", 0.3687, 0.8795, 0.1636], ["Nb", 0.8522, 0.4966, 0.1116], ["O", 0.1335, 0.4262, 0.7719], ["O", 0.3591, 0.264, 0.3938], ["O", 0.4461, 0.4574, 0.2544], ["O", 0.9524, 0.6286, 0.1167], ["Nb", 0.4389, 0.51, 0.5441], ["O", 0.2033, 0.886, 0.7722], ["O", 0.2402, 0.2976, 0.9138], ["O", 0.0185, 0.7112, 0.8038], ["Hf", 0.8239, 0.0989, 0.783], ["O", 0.2973, 0.5487, 0.0007], ["O", 0.4635, 0.3546, 0.9167], ["Hf", 0.299, 0.4536, 0.851], ["O", 0.5805, 0.8786, 0.0275], ["O", 0.9014, 0.5295, 0.7367], ["O", 0.3869, 0.8762, 0.6021], ["O", 0.7859, 0.096, 0.9623], ["O", 0.7096, 0.5232, 0.1965], ["O", 0.4892, 0.0109, 0.3163], ["O", 0.6651, 0.9763, 0.7725], ["O", 0.721, 0.2461, 0.6775], ["O", 0.5449, 0.5725, 0.4343], ["Nb", 0.7423, 0.7868, 0.5453], ["O", 0.2431, 0.0939, 0.2828], ["O", 0.9239, 0.349, 0.1202], ["O", 0.9586, 0.2222, 0.7968], ["O", 0.9056, 0.1292, 0.1976], ["Nb", 0.2839, 0.4335, 0.2822], ["O", 0.7415, 0.7396, 0.8768], ["Nb", 0.9037, 0.568, 0.4288], ["Nb", 0.6106, 0.84, 0.871], ["O", 0.2495, 0.042, 0.518], ["O", 0.1541, 0.7689, 0.1382], ["Hf", 0.2773, 0.9797, 0.9099], ["O", 0.4135, 0.6438, 0.6239], ["O", 0.1501, 0.2453, 0.6123], ["Hf", 0.0297, 0.8623, 0.7258], ["O", 0.237, 0.5729, 0.2235], ["Hf", 0.0848, 0.5885, 0.7021], ["O", 0.311, 0.7897, 0.9478], ["Hf", 0.5638, 0.5925, 0.2611], ["O", 0.8479, 0.2548, 0.4202], ["O", 0.5081, 0.7235, 0.8228], ["Nb", 0.9985, 0.7752, 0.1971], ["O", 0.6241, 0.2511, 0.3885], ["O", 0.0604, 0.9244, 0.5467], ["O", 0.6999, 0.6673, 0.6575], ["O", 0.9182, 0.4599, 0.3079], ["O", 0.4606, 0.666, 0.133], ["O", 0.0533, 0.9226, 0.276], ["Nb", 0.3061, 0.688, 0.0823], ["O", 0.7693, 0.674, 0.424], ["O", 0.9822, 0.6982, 0.3408], ["O", 0.9371, 0.974, 0.8165], ["Nb", 0.7269, 0.309, 0.5195], ["Nb", 0.7639, 0.5794, 0.7958], ["Hf", 0.3428, 0.7619, 0.75], ["O", 0.8827, 0.8732, 0.1142], ["O", 0.4916, 0.1004, 0.5311], ["O", 0.3819, 0.1065, 0.9873], ["O", 0.3999, 0.4126, 0.7052], ["O", 0.5611, 0.3729, 0.5753]]}, "structure_after_r2scan": {"lattice_angstrom": [[10.879, -0.237, -0.044], [-0.237, 11.482, 0.377], [-0.044, 0.377, 10.99]], "sites_fractional": [["Nb", 0.5518, 0.3029, 0.7497], ["O", 0.5979, 0.7984, 0.3295], ["Nb", 0.9279, 0.0021, 0.4621], ["O", 0.4929, 0.2085, 0.1767], ["O", 0.1587, 0.9856, 0.0557], ["O", 0.2993, 0.4623, 0.4709], ["Nb", 0.8163, 0.0315, 0.108], ["Hf", 0.9671, 0.2811, 0.2848], ["Nb", 0.2441, 0.8717, 0.5221], ["Nb", 0.4999, 0.1675, 0.3452], ["Nb", 0.2081, 0.9479, 0.2163], ["Nb", 0.4005, 0.2531, 0.0309], ["Nb", 0.5344, 0.901, 0.2043], ["O", 0.7647, 0.4493, 0.5005], ["O", 0.1591, 0.743, 0.6095], ["O", 0.192, 0.6245, 0.8315], ["O", 0.8955, 0.8453, 0.5596], ["O", 0.6625, 0.0257, 0.1778], ["Hf", 0.2048, 0.167, 0.4515], ["O", 0.7671, 0.5253, 0.96], ["O", 0.7982, 0.9381, 0.3773], ["O", 0.0303, 0.1287, 0.3907], ["O", 0.1441, 0.3163, 0.3402], ["O", 0.4877, 0.1568, 0.7292], ["O", 0.6068, 0.8999, 0.5591], ["O", 0.0097, 0.5573, 0.5334], ["Nb", 0.4955, 0.0066, 0.6315], ["O", 0.6286, 0.4852, 0.7567], ["O", 0.8554, 0.0751, 0.5824], ["Nb", 0.1368, 0.2445, 0.7734], ["O", 0.3041, 0.3331, 0.1501], ["O", 0.1979, 0.1034, 0.8263], ["O", 0.2708, 0.8394, 0.3674], ["O", 0.4324, 0.9395, 0.7999], ["O", 0.3728, 0.9163, 0.1454], ["Nb", 0.8395, 0.5037, 0.1094], ["O", 0.1354, 0.4239, 0.7575], ["O", 0.3676, 0.253, 0.3953], ["O", 0.4619, 0.4771, 0.2865], ["O", 0.9544, 0.6331, 0.0936], ["Nb", 0.4274, 0.4926, 0.571], ["O", 0.1929, 0.8803, 0.7823], ["O", 0.2614, 0.3085, 0.9179], ["O", 0.96, 0.7083, 0.7742], ["Hf", 0.8231, 0.0967, 0.7704], ["O", 0.354, 0.5518, 0.9982], ["O", 0.5265, 0.316, 0.9247], ["Hf", 0.2941, 0.4776, 0.8414], ["O", 0.5935, 0.8717, 0.036], ["O", 0.8851, 0.5018, 0.7444], ["O", 0.3905, 0.838, 0.6084], ["O", 0.7913, 0.0964, 0.9537], ["O", 0.7131, 0.543, 0.2133], ["O", 0.492, 0.0044, 0.3291], ["O", 0.6609, 0.9858, 0.7642], ["O", 0.7162, 0.249, 0.69], ["O", 0.523, 0.603, 0.4813], ["Nb", 0.7247, 0.803, 0.5009], ["O", 0.247, 0.0785, 0.2961], ["O", 0.9046, 0.3573, 0.1173], ["O", 0.972, 0.2142, 0.7883], ["O", 0.9086, 0.136, 0.1908], ["Nb", 0.2981, 0.4204, 0.2865], ["O", 0.737, 0.7474, 0.8698], ["Nb", 0.8871, 0.5571, 0.4213], ["Nb", 0.611, 0.846, 0.8701], ["O", 0.3367, 0.0395, 0.5422], ["O", 0.1668, 0.7644, 0.1504], ["Hf", 0.2812, 0.9732, 0.9191], ["O", 0.3618, 0.5898, 0.69], ["O", 0.1699, 0.2324, 0.6097], ["Hf", 0.0206, 0.8613, 0.712], ["O", 0.232, 0.5539, 0.2122], ["Hf", 0.053, 0.5808, 0.7089], ["O", 0.3146, 0.7876, 0.9616], ["Hf", 0.5809, 0.616, 0.3066], ["O", 0.8563, 0.2621, 0.4295], ["O", 0.5022, 0.7271, 0.8255], ["Nb", 0.9957, 0.7702, 0.18], ["O", 0.6345, 0.2774, 0.3507], ["O", 0.0995, 0.9687, 0.5454], ["O", 0.724, 0.6972, 0.638], ["O", 0.933, 0.4614, 0.3041], ["O", 0.4611, 0.7036, 0.1803], ["O", 0.0485, 0.9104, 0.2804], ["Nb", 0.3154, 0.6715, 0.0945], ["O", 0.7482, 0.6654, 0.4062], ["O", 0.9625, 0.6956, 0.3264], ["O", 0.9303, 0.9668, 0.8004], ["Nb", 0.711, 0.2914, 0.5075], ["Nb", 0.7552, 0.5889, 0.7853], ["Hf", 0.3268, 0.7523, 0.7719], ["O", 0.8797, 0.8787, 0.1066], ["O", 0.5774, 0.1278, 0.5214], ["O", 0.3844, 0.106, 0.9873], ["O", 0.3941, 0.3801, 0.7261], ["O", 0.546, 0.3624, 0.5691]]}, "run_times": ["r²SCAN and HSE06 on the channel's crystal in our DFT code (4 atoms): 11 s on 16 vCPUs (Intel Xeon).", "melt and quench of the insulator on the channel with PET-MAD, 10 runs (281 atoms): 1,244 to 2,333 s each on 16 vCPUs (AMD EPYC).", "r²SCAN relaxation of the stack in our DFT code, 10 runs (371 atoms): 464 to 2,233 s each on 16 vCPUs (AMD EPYC, Intel Xeon).", "melt, quench and vibrations of the glass with PET-MAD, on its energy's gradient, 6 runs (97 atoms): 3,056 to 4,097 s each on 4 vCPUs (AMD EPYC).", "r²SCAN relaxation of the glass in our DFT code, 6 runs (97 atoms): 85 to 609 s each on 16 vCPUs (AMD EPYC).", "levels of the glass in our DFT code, once with HSE06 and twice with dielectric-dependent PBE0, 6 runs (97 atoms): 247 to 497 s each on 16 vCPUs (AMD EPYC, Intel Xeon)."]}